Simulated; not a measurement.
{"formula": "BaSnH2Cl8", "space_group": "P-1", "property": "spin–orbit splittings at the band edges", "method": {"name": "r²SCAN with spin–orbit coupling", "program": "dft", "known_error": "In our tests on 11 semiconductors with no atom heavier than tellurium, r²SCAN's split-off energies were typically 5% under the measured ones (in Carrier and Wei, arXiv:cond-mat/0403409), while its gaps are usually too narrow, and its spin splittings have had only one test against measurement (Sakano et al., arXiv:1205.3005)."}, "notes": ["The bands, and so the gap, were made self-consistent with spin–orbit coupling, with no atom moved.", "The crystal has an inversion, which with time reversal keeps every level twofold, so no band's spins are split.", "Coordinates of k are in the reciprocal axes of the conventional cell.", "The remaining notes are on the crystal's structure and ground state.", "The gap of a halide in r²SCAN+rVV10 is typically 25 to 35% too narrow, by our tests."], "structure": {"cell": {"a": 6.083, "b": 6.598, "c": 8.601, "alpha": 82.53, "beta": 66.31, "gamma": 77.48}, "sites": [["Ba", "1a", 0, 0, 0], ["Sn", "1b", 0, 0, 0.5], ["H", "2i", 0.2817, 0.588, 0.7296], ["Cl", "2i", 0.2268, 0.1398, 0.6267], ["Cl", "2i", 0.224, 0.6531, 0.5142], ["Cl", "2i", 0.304, 0.0602, 0.2063], ["Cl", "2i", 0.3036, 0.5434, 0.8797]], "relaxed_in": "r²SCAN+rVV10", "starting_structure": "a calculated one from the Alexandria database"}, "values": {"r²SCAN_gap_without_the_coupling_eV": 3.12, "r²SCAN_gap_with_the_coupling_eV": 3.13, "valence_top_at": "zone-boundary point k = (0.5, 0, 0.5)", "conduction_bottom_at": "Γ", "valence_spin_splitting_meV": 0, "valence_spin_splitting_coefficient_α_eV_Å": 0, "conduction_spin_splitting_meV": 0, "conduction_spin_splitting_coefficient_α_eV_Å": 0}, "ground_state": {"method": "r²SCAN+rVV10", "program": "dft", "energy_above_hull_meV_per_atom": 53, "magnetic_order": "none"}, "notes_on_the_results": {"notes": ["Without the coupling, neither edge is a threefold level that lies clear of the other bands, so no split-off energy is given."]}, "run_times": {"this_property": ["r²SCAN single point (12 atoms, 40 k-points): 15 s on 4 vCPUs (Intel Xeon).", "r²SCAN single point (12 atoms, 144 k-points): 21 s on 16 vCPUs (Intel Xeon).", "r²SCAN single point with band energies (12 atoms, 40 k-points, bands at 144 k-points): 11 s on 16 vCPUs (Intel Xeon).", "r²SCAN single point with band energies, 2 runs (12 atoms, 40 k-points): 20 s (bands at 15 k-points) and 23 s (bands at 29 k-points) on 4 vCPUs (Intel Xeon).", "r²SCAN+SOC single point with band energies (12 atoms, 40 k-points, with a search for the band edges over many further k-points): 19 s on 16 vCPUs (Intel Xeon).", "Together these used 17 vCPU-minutes."]}}